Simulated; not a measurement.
{"formula": "YCuSnSe2S", "space_group": "Cmcm", "property": "Mössbauer parameters", "of": {"nucleus": "119Sn"}, "method": {"name": "r²SCAN", "program": "dft", "known_error": "In our tests its isomer shifts missed 27 measured ones by 0.12 mm/s on average, and its splittings were typically a quarter off, and too large for tin(II)."}, "notes": ["The parameters are for atoms at rest. Velocities are for the γ ray of 23.87 keV. The splitting has the sign of eQVzz, for the excited level's tabulated quadrupole moment Q of −132 mb (Stone, IAEA, INDC(NDS)-0833, 2021).", "The isomer shift is against CaSnO₃ or SnO₂, from the density at the nucleus by a straight line that is fitted to the measured shifts of 27 sites. How well it ranks similar crystals hasn't been tested.", "Spin–orbit coupling is left out, which can move the gradients at and beside Sn. In our tests it moved some heavy elements' by next to nothing, and Bi's in Bi₂Se₃ by over half.", "The remaining notes are on the crystal's structure and ground state.", "r²SCAN puts Cu's and Ag's filled d levels too high, so such a compound's gap is typically 0.6 to 1.1 eV too narrow, and can close."], "structure": {"cell": {"a": 3.982, "b": 13.291, "c": 10.252}, "sites": [["Y", "4a", 0, 0, 0], ["Cu", "4c", 0, 0.4762, 0.25], ["Sn", "4c", 0, 0.7471, 0.25], ["Se", "8f", 0, 0.3556, 0.0689], ["S", "4c", 0, 0.0743, 0.25]], "relaxed_in": "r²SCAN", "starting_structure": "a calculated one from the Open Quantum Materials Database"}, "values": {"sites": {"Sn": {"isomer_shift_mm_per_s": 4.01, "quadrupole_splitting_mm_per_s": 0.35, "Vzz_1e21_V_per_m2": -4.24, "asymmetry": 0.15, "Vzz_axis": "along a"}}}, "ground_state": {"method": "r²SCAN", "program": "dft", "energy_above_hull_meV_per_atom": 67, "magnetic_order": "none"}, "notes_on_the_results": {"notes": ["By Löwdin's projections, Sn's valence shell holds 1.94 s and 1.50 p electrons, of which the p orbital along the axis of Vzz holds 0.53 electrons, and the two across it 0.49 each on average. These counts move charge from anions to cations, so they compare only between sites with like neighbours, and to about 0.03 electron. In our tests an imbalance of under 0.2 electron followed the gradient poorly. In a few test crystals an s electron was worth about +3.6 mm/s of shift, and a p electron −0.4."]}, "run_times": {"this_property": ["r²SCAN single point with electric field gradients (12 atoms, 180 k-points): 30 s on 4 vCPUs (AMD EPYC).", "r²SCAN single point (12 atoms, 180 k-points): 37 s on 4 vCPUs (AMD EPYC).", "Together these used 4.5 vCPU-minutes."]}}